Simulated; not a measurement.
{"formula": "YZnAl", "space_group": "Ima2", "property": "Bader charges", "method": {"name": "r²SCAN, with Bader's analysis of the density", "program": "our DFT code", "known_error": "In our tests on over 100 crystals, our DFT code's and VASP's mean charges of an element differed by 0.01 e in the median, and by about 0.3 e at most, in perchlorates, where our DFT code's match a calculation with all the electrons."}, "notes": ["A Bader charge is not an oxidation state: in a salt it's usually smaller, and in an alloy it also counts how the atoms share the space.", "Our own script averages the atoms' charges, and gives any maximum of the density on a bond between two like atoms of a non-metal or metalloid to those atoms.", "Electrons between the atoms, as in an electride, count as an atom's unless the density has a maximum there."], "caution": "The crystal's structure or ground state is in some doubt; see the notes after the results.", "values": {"mean_charges_e": {"Y": 1.53, "Zn": -0.94, "Al": -0.6}, "mean_basin_volumes_Å3": {"Y": 16.9, "Zn": 22.1, "Al": 22.4}}, "structure": {"cell": {"a": 4.481, "b": 7.633, "c": 7.183}, "sites": [["Y", "4b", 0.25, 0.219, 0], ["Zn", "4b", 0.25, 0.581, 0.2003], ["Al", "4b", 0.25, 0.5904, 0.7879]], "relaxed_in": "r²SCAN", "starting_structure": "a calculated one from the Alexandria database"}, "ground_state": {"method": "r²SCAN", "program": "our DFT code", "energy_above_hull_meV_per_atom": 14, "magnetic_order": "ferromagnetic"}, "notes_on_the_results": {"notes": ["The remaining notes are on the crystal's structure and ground state.", "The crystal lies 14 meV per atom above another structure of this formula, one built by analogy with a form of HoRhAl, in space group Pnma.", "DFT often gives a metal weak moments that the real one lacks, so this one's may not be real."]}, "run_times": {"this_property": ["Our DFT code, r²SCAN single point with Bader charges (6 atoms, 768 k-points, spin-polarised): 47 s on 16 vCPUs (Intel Xeon)."]}}